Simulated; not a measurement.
{"material": "amorphous SiO₂/largely crystalline HfO₂ with an oxide layer of 75% Mg and 25% Sr", "family": "dipole layers between amorphous silica and largely crystalline hafnia", "design": {"dopant": "Sr", "codopant": "Mg", "share": 75}, "added_cations_1e14_per_cm2": {"Mg": 5.44, "Sr": 1.81}, "method": "Learned potentials made this structure. NEP89 quenched the two films, and PET-MAD relaxed them, and then, with every mass set to 25 u, melted the middle of the stack at 5000 K, held it at 3200 K for 4.5 ps, cooled it to 1400 K in 9 ps and then to 100 K, and relaxed it. r²SCAN at 500 eV (PAW, Γ point, dipole correction) then relaxed it for up to 12 steps, towards 0.12 eV/Å. Atoms tagged 0 stayed where the potentials put them, and those tagged 2 moved as one body. The undoped stacks' and crystalline oxides' values were calculated beforehand in the DFT code, with the same PAW files. A threshold shift is the vacuum step of a blank, which is the same stack with a layer of HfO₂, less this stack's.", "check_against_measurements": "This method missed its check: for six elements, differences between mean shifts were 0.32 V off, where 0.25 was allowed and predicting no change gives 0.44. That supports a large change's direction, and not its size. The other quantities are unchecked. Measured with Sr alone, in other stacks: the most negative of five caps of unknown dose (Kirsch et al., Applied Physics Letters, 2008), whose shifts were 0.25 to 0.6 V in size (Sivasubramani et al., VLSI Symposium 2007).", "limits": "There is no silicon channel, gate metal or fixed charge, and the layer was put at the interface by hand. The potentials have no explicit long-range electrostatics. PET-MAD's energies favour large dipoles more than r²SCAN's do, so it probably exaggerates differences between layers. The slab's free faces can set its gap. The melt's height is fixed by an assumed volume for each oxide, which the added thickness mostly repeats.", "note": "This is one small glass. Its step scatters from glass to glass by 0.6 to 1.2 V, depending on the layer, so only the mean of many is a prediction. A state's shares are as the DFT code divides it among the atoms, and another division would give other shares.", "zero_of_the_shifts": "The blank only adds HfO₂ to HfO₂, which should shift nothing, yet its vacuum step lies 0.26 ± 0.05 V from that of the stack with no layer, for an unknown cause. So the zero of these shifts is unsure by about that much, and those from the blank were mostly more negative than the measured ones.", "threshold_shift_of_all_cells_V": {"mean": -0.595, "standard_error": 0.08, "cells": 128, "mean_from_the_stack_with_no_layer": -0.33}, "r2SCAN": {"vacuum_step_hafnia_less_silica_eV": -0.662, "slab_gap_eV": 3.935, "highest_filled_state_shares": {"Si": 0.02, "O": 0.95, "Hf": 0.01, "Mg": 0.02, "Sr": 0.0}, "lowest_empty_state_shares": {"Si": 0.0, "O": 0.4, "Hf": 0.6, "Mg": 0.0, "Sr": 0.0}, "threshold_shift_V": -0.585, "largest_force_left_eV_per_angstrom": 0.116, "dopants": {"Mg": {"effective_coordination_number": 4.25, "oxygen_bond_angstrom": 2.015, "share_of_its_oxygens_on_Si": 0.65, "share_of_its_oxygens_on_Hf": 0.45}, "Sr": {"effective_coordination_number": 5.57, "oxygen_bond_angstrom": 2.641, "share_of_its_oxygens_on_Si": 0.54, "share_of_its_oxygens_on_Hf": 0.62}}, "Si_O_Si_bridges": 42, "oxygens_on_one_Si": 12, "O_O_bonds": 0}, "structure_from_the_learned_potentials": {"cell_angstrom": [10.5, 10.5, 28.0], "elements": "Si O O O O O O Si O Si O O Si O Si Si O O O O O O O Si O Si Si Si O Si O O Si O Si O O O Si Si O O O O O O Si Si O O O O O O Si Si O O O O O Si Si O O O O Si O Si O Si Hf O O Hf O O Hf Hf Hf O O Hf O O Hf O O O O O O Hf Hf O O Hf O O O O O O O O Hf O O Hf O O Hf Hf O O Hf O O O O O O Hf O Hf O O O Hf O O O Hf Hf Hf Hf O O O O O Hf Hf O Mg Mg O Mg Mg Mg O O O O O Sr O Mg Sr", "tags": "1110101010101110100110010101011000111110100101100001110011010011010000012111122211122211212122121112111211122212212212112221211112122121212122221111111111111111", "positions_angstrom": [[0.085, 2.869, 10.566], [5.863, 8.829, 10.25], [1.149, 9.638, 13.597], [4.388, 4.452, 5.972], [2.481, 8.15, 11.694], [7.135, 4.186, 5.905], [1.151, 2.246, 11.671], [8.097, 5.47, 6.28], [9.169, 2.085, 10.578], [2.338, 1.19, 5.716], [6.607, 1.544, 9.67], [5.652, 2.505, 7.349], [5.519, 7.44, 9.522], [6.777, 6.426, 9.913], [8.768, 5.31, 14.761], [0.326, 8.301, 8.341], [8.094, 8.62, 11.628], [5.387, 7.601, 7.949], [7.51, 8.94, 6.883], [6.976, 2.339, 12.145], [1.683, 5.72, 12.842], [2.685, 3.723, 7.684], [7.8, 0.941, 7.473], [0.692, 5.73, 11.576], [9.202, 10.196, 5.328], [7.568, 2.445, 10.694], [0.176, 9.542, 5.659], [2.5, 7.428, 10.184], [9.549, 5.746, 5.579], [2.686, 1.758, 11.366], [10.082, 6.926, 11.658], [5.148, 8.707, 5.688], [6.307, 1.23, 8.121], [0.181, 9.492, 7.273], [1.556, 9.52, 12.08], [5.789, 7.429, 12.532], [9.573, 8.204, 9.363], [4.037, 6.962, 9.991], [7.313, 5.133, 9.025], [5.132, 10.328, 5.944], [7.618, 9.132, 17.26], [1.743, 5.409, 5.744], [5.978, 4.854, 8.186], [1.781, 8.443, 9.139], [0.517, 6.892, 7.551], [3.149, 2.015, 9.791], [4.098, 3.63, 13.74], [0.481, 6.482, 5.977], [0.49, 7.967, 5.191], [2.345, 2.781, 5.258], [3.814, 0.568, 5.399], [6.092, 9.972, 12.688], [2.62, 0.161, 11.582], [10.404, 4.385, 11.105], [2.765, 4.144, 6.114], [6.256, 7.944, 6.619], [7.552, 4.012, 10.141], [4.51, 5.004, 12.975], [8.501, 5.274, 7.856], [3.657, 2.43, 12.511], [6.557, 0.323, 5.281], [7.849, 10.387, 6.212], [6.443, 8.737, 11.773], [0.154, 9.484, 11.259], [1.267, 0.123, 5.087], [0.796, 2.679, 9.119], [5.297, 0.058, 7.57], [2.272, 2.344, 8.429], [1.971, 1.234, 7.3], [5.749, 4.013, 6.795], [7.004, 6.656, 6.0], [9.549, 8.306, 11.007], [9.979, 2.18, 22.478], [4.414, 3.872, 18.986], [6.979, 3.878, 19.276], [0.808, 5.848, 18.728], [9.504, 5.322, 18.081], [3.581, 3.929, 22.905], [2.138, 7.427, 21.383], [4.729, 5.677, 22.471], [3.097, 3.868, 17.261], [8.592, 6.774, 15.627], [4.904, 8.839, 16.603], [9.977, 5.679, 22.487], [5.979, 5.678, 20.886], [6.021, 0.427, 22.852], [0.759, 2.001, 18.701], [10.168, 7.713, 18.43], [8.829, 7.43, 22.913], [8.832, 1.139, 15.609], [8.832, 0.436, 22.913], [1.98, 0.454, 19.289], [8.83, 3.928, 22.908], [4.727, 9.174, 22.477], [1.078, 9.181, 18.706], [0.728, 9.172, 20.901], [2.92, 3.882, 14.881], [8.137, 3.932, 17.591], [6.951, 2.188, 17.266], [0.772, 3.931, 22.851], [7.233, 7.469, 19.279], [5.381, 2.884, 14.32], [4.37, 5.506, 17.053], [3.256, 9.176, 21.089], [10.283, 0.108, 18.061], [2.878, 0.416, 15.219], [3.474, 7.331, 16.972], [8.508, 2.18, 21.089], [0.772, 0.429, 22.851], [7.394, 7.429, 21.38], [8.012, 4.044, 15.593], [3.58, 7.427, 22.904], [9.979, 9.178, 22.488], [5.552, 5.605, 18.809], [8.507, 9.181, 21.102], [3.253, 5.678, 21.088], [8.45, 0.636, 17.441], [0.735, 2.178, 20.896], [1.711, 3.956, 19.124], [7.19, 0.422, 19.24], [0.727, 5.682, 20.9], [3.259, 2.176, 21.095], [6.021, 3.934, 22.852], [5.594, 2.146, 18.79], [3.581, 0.425, 22.908], [5.97, 9.113, 18.669], [1.534, 2.525, 16.986], [6.994, 5.69, 17.457], [4.691, 7.471, 18.748], [7.395, 0.43, 21.385], [2.068, 7.381, 19.258], [8.506, 5.68, 21.098], [6.02, 7.424, 22.847], [8.43, 7.173, 17.593], [7.392, 3.93, 21.38], [4.449, 0.428, 16.294], [4.727, 2.177, 22.484], [1.835, 5.707, 17.0], [5.981, 2.184, 20.901], [9.363, 2.448, 18.271], [0.771, 7.43, 22.861], [5.982, 9.173, 20.894], [2.143, 3.927, 21.379], [2.144, 0.426, 21.381], [6.012, 0.536, 15.137], [3.516, 6.729, 13.016], [7.092, 2.29, 15.189], [1.642, 6.077, 10.275], [1.594, 5.497, 14.817], [2.174, 9.117, 15.063], [5.639, 1.283, 13.085], [2.033, 8.817, 17.009], [10.303, 4.846, 14.796], [3.021, 7.277, 14.927], [7.987, 5.492, 13.399], [4.79, 0.263, 18.433], [0.798, 1.814, 14.746], [4.342, 2.318, 17.059], [6.372, 5.528, 12.501], [6.813, 8.752, 14.795]]}, "structure_after_r2SCAN": {"cell_angstrom": [10.5, 10.5, 28.0], "elements": "Si O O O O O O Si O Si O O Si O Si Si O O O O O O O Si O Si Si Si O Si O O Si O Si O O O Si Si O O O O O O Si Si O O O O O O Si Si O O O O O Si Si O O O O Si O Si O Si Hf O O Hf O O Hf Hf Hf O O Hf O O Hf O O O O O O Hf Hf O O Hf O O O O O O O O Hf O O Hf O O Hf Hf O O Hf O O O O O O Hf O Hf O O O Hf O O O Hf Hf Hf Hf O O O O O Hf Hf O Mg Mg O Mg Mg Mg O O O O O Sr O Mg Sr", "tags": "1110101010101110100110010101011000111110100101100001110011010011010000012111122211122211212122121112111211122212212212112221211112122121212122221111111111111111", "positions_angstrom": [[0.161, 2.944, 10.561], [6.063, 8.871, 10.096], [1.174, 9.674, 13.545], [4.388, 4.452, 5.972], [2.498, 8.246, 11.602], [7.135, 4.186, 5.905], [1.268, 2.35, 11.647], [8.097, 5.47, 6.28], [9.25, 2.158, 10.562], [2.338, 1.19, 5.716], [6.655, 1.564, 9.664], [5.652, 2.505, 7.349], [5.573, 7.461, 9.512], [6.794, 6.394, 9.914], [9.095, 5.301, 14.346], [0.326, 8.301, 8.341], [8.197, 8.617, 11.673], [5.387, 7.601, 7.949], [7.51, 8.94, 6.883], [7.167, 2.178, 12.188], [2.039, 5.735, 12.576], [2.685, 3.723, 7.684], [7.8, 0.941, 7.473], [0.868, 5.786, 11.487], [9.202, 10.196, 5.328], [7.639, 2.417, 10.711], [0.176, 9.542, 5.659], [2.531, 7.522, 10.112], [9.549, 5.746, 5.579], [2.783, 1.808, 11.304], [10.298, 7.019, 11.712], [5.148, 8.707, 5.688], [6.307, 1.23, 8.121], [0.181, 9.492, 7.273], [1.584, 9.584, 12.02], [5.881, 7.422, 12.317], [9.6, 8.172, 9.386], [4.09, 7.061, 10.031], [7.321, 5.101, 9.024], [5.132, 10.328, 5.944], [8.08, 9.1, 16.885], [1.743, 5.409, 5.744], [5.978, 4.854, 8.186], [1.814, 8.528, 9.057], [0.517, 6.892, 7.551], [3.21, 2.021, 9.727], [4.383, 3.673, 13.514], [0.481, 6.482, 5.977], [0.49, 7.967, 5.191], [2.345, 2.781, 5.258], [3.814, 0.568, 5.399], [6.122, 9.983, 12.523], [2.645, 0.228, 11.546], [10.505, 4.476, 11.035], [2.765, 4.144, 6.114], [6.256, 7.944, 6.619], [7.52, 4.012, 10.194], [4.81, 4.981, 12.673], [8.501, 5.274, 7.856], [3.841, 2.46, 12.356], [6.557, 0.323, 5.281], [7.849, 10.387, 6.212], [6.532, 8.762, 11.649], [0.182, 9.586, 11.19], [1.267, 0.123, 5.087], [0.82, 2.688, 9.109], [5.297, 0.058, 7.57], [2.272, 2.344, 8.429], [1.971, 1.234, 7.3], [5.749, 4.013, 6.795], [7.004, 6.656, 6.0], [9.651, 8.328, 11.021], [10.406, 2.144, 22.08], [4.843, 3.842, 18.603], [7.405, 3.855, 18.89], [1.195, 5.824, 18.348], [9.902, 5.289, 17.689], [4.008, 3.892, 22.507], [2.566, 7.391, 20.985], [5.157, 5.641, 22.073], [3.492, 3.832, 16.893], [8.989, 6.753, 15.227], [5.37, 8.772, 16.287], [10.405, 5.643, 22.089], [6.406, 5.642, 20.488], [6.448, 0.39, 22.454], [1.155, 1.972, 18.313], [10.616, 7.684, 17.976], [9.257, 7.394, 22.515], [9.154, 1.046, 15.192], [9.26, 0.4, 22.515], [2.384, 0.437, 18.903], [9.258, 3.892, 22.51], [5.155, 9.138, 22.079], [1.485, 9.177, 18.321], [1.156, 9.136, 20.503], [3.23, 3.96, 14.647], [8.526, 3.902, 17.189], [7.341, 2.185, 16.876], [1.2, 3.894, 22.453], [7.678, 7.419, 18.885], [5.611, 2.91, 14.154], [4.749, 5.495, 16.703], [3.684, 9.14, 20.691], [10.702, 0.089, 17.634], [3.377, 0.365, 14.672], [3.872, 7.322, 16.692], [8.936, 2.144, 20.691], [1.2, 0.393, 22.453], [7.822, 7.393, 20.982], [8.423, 3.999, 15.185], [4.008, 7.391, 22.506], [10.407, 9.142, 22.09], [5.977, 5.563, 18.424], [8.935, 9.145, 20.704], [3.68, 5.641, 20.69], [8.843, 0.624, 17.064], [1.163, 2.142, 20.498], [2.122, 3.92, 18.726], [7.629, 0.387, 18.84], [1.154, 5.646, 20.502], [3.687, 2.14, 20.697], [6.449, 3.898, 22.454], [5.997, 2.104, 18.401], [4.009, 0.389, 22.51], [6.402, 9.065, 18.281], [1.917, 2.479, 16.599], [7.394, 5.656, 17.043], [5.124, 7.429, 18.423], [7.823, 0.394, 20.987], [2.499, 7.357, 18.828], [8.934, 5.644, 20.7], [6.448, 7.388, 22.449], [8.85, 7.128, 17.199], [7.82, 3.894, 20.982], [4.764, 0.317, 15.995], [5.155, 2.141, 22.086], [2.204, 5.704, 16.638], [6.409, 2.148, 20.503], [9.768, 2.422, 17.85], [1.199, 7.393, 22.463], [6.409, 9.137, 20.496], [2.57, 3.891, 20.981], [2.572, 0.39, 20.982], [6.351, 0.539, 14.915], [3.886, 6.751, 12.774], [7.45, 2.282, 14.73], [1.656, 6.181, 10.093], [1.915, 5.539, 14.551], [2.534, 9.113, 14.732], [5.641, 1.231, 13.036], [2.58, 8.972, 16.687], [10.638, 4.859, 14.298], [3.336, 7.286, 14.647], [8.24, 5.485, 13.03], [5.208, 0.198, 18.135], [1.029, 1.782, 14.444], [4.656, 2.211, 16.76], [6.623, 5.56, 12.14], [7.405, 8.898, 14.48]]}, "run_times": ["melt and quench of 2 cells with the learned potential PET-MAD, 64 runs (160 atoms): 2,382 to 5,599 s each on 4 vCPUs (AMD EPYC, Intel Xeon).", "r²SCAN relaxation, 128 runs (160 atoms): 110 to 929 s each on 16 vCPUs (AMD EPYC, Intel Xeon).", "HSE06 single point, 4 runs (160 atoms): 426 to 671 s each on 16 vCPUs (AMD EPYC)."]}